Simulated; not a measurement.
{"formula": "Sc2Fe5ZnB2", "space_group": "P4/mbm", "property": "plasma frequency and Fermi velocity", "method": {"name": "r²SCAN", "program": "The DFT code and BoltzTraP2 26.3.1", "known_error": "In our tests on 28 metals, its plasma frequencies missed the measured ones by 13% in the median and were mostly too high, most of all in the magnets Fe and FeSn, at 1.7 and 2.6 times the measured."}, "notes": ["BoltzTraP2 interpolated the bands from 240 irreducible k-points. The sums over the Fermi surface are at 300 K, without spin–orbit coupling. The plasma frequency is Drude's, unscreened. All electrons are taken to have one mean free path λ, which isn't calculated. Correlations that make electrons heavier are left out.", "These are the figures of the magnetic order that is given, and can change much with that order.", "The remaining notes are on the crystal's structure and ground state.", "r²SCAN puts the magnetic metals Cr, Fe and Co too low in energy beside many of their compounds, so one that has been made can seem unstable, most of all where that element is among its competing phases.", "r²SCAN can give a metal moments that are too large, or that the real one lacks, and can choose the wrong order."], "values": {"plasma_frequency_eV": 3.34, "rms_fermi_velocity_1e5_m_per_s": 3.25, "resistivity_times_mean_free_path_1e-16_ohm_m2": 16.9, "lowest_plasma_frequency_eV": 2.35, "highest_plasma_frequency_eV": 4.73, "resistivity_times_mean_free_path_along_best_axis_1e-16_ohm_m2": 9.21, "resistivity_times_mean_free_path_along_worst_axis_1e-16_ohm_m2": 28.8, "spin_polarisation_of_current_percent": 43}, "structure": {"cell": {"a": 8.636, "c": 3.202}, "sites": [["Sc", "4g", 0.1763, 0.6763, 0], ["Fe", "2c", 0, 0.5, 0.5], ["Fe", "8j", 0.0678, 0.2243, 0.5], ["Zn", "2a", 0, 0, 0], ["B", "4g", 0.3815, 0.8815, 0]], "relaxed_in": "r²SCAN", "starting_structure": "a calculated one from the Alexandria database"}, "ground_state": {"method": "r²SCAN", "program": "dft", "energy_above_hull_meV_per_atom": 185, "magnetic_order": "ferromagnetic"}, "notes_on_the_results": {"notes": ["The plasma frequency is 2.35 eV in the ab plane and 4.73 along c, with a root mean square of 3.34.", "The resistivity times λ is 28.8 × 10⁻¹⁶ Ω m² in the ab plane and 9.21 along c, with a harmonic mean of 16.9.", "The mean plasma frequency is 2.82 eV for the majority spin and 1.78 eV for the minority spin, which add in squares. In these sums the two spins have 0.15 and 0.33 states per eV and atom, with root-mean-square velocities of 4.86 and 2.10 × 10⁵ m/s. With one relaxation time, the current's spin polarisation is 43%, in favour of the majority spin."]}, "run_times": {"this_property": ["r²SCAN single point with band energies, 5 runs (20 atoms, 400 k-points, spin-polarised): from 46 s (bands at 50 k-points) to 77 s (bands at 240 k-points) on 16 vCPUs (Intel Xeon), summing to 5.5 min.", "BoltzTraP2, band interpolation and Boltzmann transport, 3 runs (20 atoms): from 9 s (24 bands, 105 irreducible k-points) to 10 s (23 bands, 50 irreducible k-points) on 4 vCPUs (Intel Xeon), summing to 28 s.", "Together these used 90 vCPU-minutes."]}}